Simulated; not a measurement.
{"formula": "CaB2O2(OH)4", "space_group": "C2/c", "property": "dielectric response", "method": {"name": "r²SCAN perturbation theory, at 0 K", "program": "dft"}, "notes": ["Harmonic stretches of bonds to H lie several per cent above the real ones.", "Any group that turns in the real crystal, and would add to the static permittivity, is held here in one orientation.", "The indices and the reflectance, at normal incidence, hold well below the gap and above the vibrations, and the polarisability is by Clausius and Mossotti's relation. A single permittivity is a mean over directions, and the single index and the reflectance follow from the mean electronic permittivity. The principal indices are listed lowest first, and the birefringence is their spread.", "Tensors have x along a and y in the plane of a and b, and a Born tensor is that of the atom at its site's listed position, with a row for each direction of the field. An element's sites are numbered in the structure's order.", "The listed frequencies are harmonic, at Γ and transverse, with each degenerate set given once. Stability away from Γ wasn't calculated.", "The remaining notes are on the crystal's structure and ground state.", "The gap in r²SCAN is typically 20 to 30% too narrow, by our tests."], "values": {"static_permittivity": 8.28, "electronic_permittivity": 2.62, "ionic_permittivity": 5.66, "refractive_index": 1.62, "principal_refractive_indices": [1.605, 1.627, 1.628], "birefringence": 0.024, "reflectance_below_the_gap": 0.056, "electronic_polarisability_Å3_per_formula_unit": 8.84, "static_permittivity_tensor": [[6.76, 0, -1.65], [0, 5.68, 0], [-1.65, 0, 12.4]], "electronic_permittivity_tensor": [[2.57, 0, 0], [0, 2.65, 0], [0, 0, 2.65]], "born_charges_e": [{"site": "Ca", "mean": 2.45, "tensor": [[2.75, 0, 0], [0, 2.32, 0], [-0.01, 0, 2.26]]}, {"site": "H1", "mean": 0.57, "tensor": [[0.4, 0.03, 0.03], [-0.02, 0.52, 0.3], [-0.01, 0.34, 0.78]]}, {"site": "H2", "mean": 0.47, "tensor": [[0.37, 0.13, -0.03], [0.13, 0.58, 0.04], [-0.01, 0.06, 0.47]]}, {"site": "B", "mean": 2.28, "tensor": [[2.03, -0.05, -0.07], [-0.03, 2.33, 0.04], [-0.07, 0.1, 2.48]]}, {"site": "O1", "mean": -1.35, "tensor": [[-1.11, 0.19, -0.08], [0.22, -1.6, 0.21], [-0.12, 0.18, -1.33]]}, {"site": "O2", "mean": -1.46, "tensor": [[-1.73, -0.21, 0.07], [-0.09, -1.28, 0.05], [0.1, 0.01, -1.38]]}, {"site": "O3", "mean": -1.73, "tensor": [[-1.32, 0.2, 0.09], [0.18, -1.71, 0.38], [0.12, 0.44, -2.17]]}], "infrared_active_frequencies_cm-1": [117, 192, 194, 219, 221, 296, 307, 323, 348, 401, 407, 417, 433, 518, 534, 564, 625, 674, 685, 732, 805, 890, 925, 950, 965, 985, 999, 1049, 1169, 1188, 1276, 1313, 3369, 3481, 3690, 3698], "permittivity_that_each_adds": [2.25, 0.75, 0.16, 0.08, 0.44, 0.04, 0.34, 0.0, 0.01, 0.55, 0.03, 0.01, 0.0, 0.0, 0.0, 0.0, 0.01, 0.01, 0.0, 0.02, 0.08, 0.18, 0.01, 0.03, 0.28, 0.07, 0.0, 0.13, 0.01, 0.08, 0.01, 0.02, 0.02, 0.01, 0.01, 0.0], "other_optical_frequencies_cm-1": [89, 127, 146, 150, 179, 196, 214, 252, 275, 297, 334, 366, 396, 436, 504, 518, 554, 630, 643, 678, 691, 723, 737, 800, 884, 936, 955, 962, 966, 1011, 1060, 1161, 1186, 1294, 1310, 3374, 3480, 3679, 3680], "highest_polar_longitudinal_frequency_cm-1": 3708}, "measured": ["Measured: refractive index 1.614 (vimsite, at 589 nm, middle principal value).", "Measured: refractive index 1.585 (vimsite, at 589 nm, least principal value)."], "structure": {"cell": {"a": 10.02, "b": 9.524, "c": 4.42, "beta": 90.97}, "sites": [["Ca", "4e", 0, 0.2101, 0.25], ["H", "8f", 0.1149, 0.4759, 0.369], ["H", "8f", 0.2025, 0.2801, 0.7262], ["B", "8f", 0.2082, 0.0689, 0.8113], ["O", "8f", 0.1429, 0.2007, 0.7061], ["O", "8f", 0.142, 0.4166, 0.1997], ["O", "8f", 0.1669, 0.049, 0.1238]], "relaxed_in": "r²SCAN", "starting_structure": "a measured one from the Crystallography Open Database"}, "ground_state": {"method": "r²SCAN", "program": "dft", "energy_above_hull_meV_per_atom": 1, "magnetic_order": "none"}, "notes_on_the_results": {"notes": ["Of the 5.66 that the ions add to the mean permittivity, 2.25 comes from the vibration at 117 cm⁻¹ (kinetic energy 58% Ca and 38% O), 0.75 from that at 192 cm⁻¹ (62% O and 32% Ca) and 0.55 from that at 401 cm⁻¹ (70% H and 24% O). The polar vibrations' mean frequency, weighted by what each adds and taken over inverse squares, is 164 cm⁻¹.", "The lowest optical vibration's kinetic energy is 62% Ca and 33% O, and the highest one's 94% H.", "The structure's symmetry forbids piezoelectricity."], "on_the_method": {"known_error": "In our tests against measurements, in r²SCAN, electronic permittivities of main-group and closed-shell compounds were typically 4% too high (65 crystals), and static ones under 20 were 4% off (85, mostly measured at room temperature), but no tested crystal was molecular or hydrogen-bonded."}}, "run_times": {"this_property": ["r²SCAN DFPT Γ-point phonons, permittivity and Born charges with their ground state (26 atoms, 40 k-points, further k-points of its own for the field's response): 39 s on 16 vCPUs (Intel Xeon)."]}}